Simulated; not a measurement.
{"material": "amorphous Ga₂Zn₂O₅ on monolayer MoS₂", "family": "amorphous insulators on monolayer channels", "design": {"channel": "MoS2", "host": "Ga", "guest": "Zn", "share": 0.5, "nitrogen": 0}, "what": "one periodic stack of amorphous Ga₂Zn₂O₅ and monolayer MoS₂, with two interfaces", "formula": "Ga32Mo12Zn32H8O84S24", "method": "A stack is periodic, with one perfect trigonal prismatic sheet of 12 formula units between the two faces of a film of the insulator. The film was melted and quenched alone by the learned potential PET-MAD, with every mass set to 25 u, and four hydrogens on each face, which extra anions balance (two H₂O in an oxide). Restraints kept it within 21 Å, the anions apart, and each hydrogen on an anion near its face. That potential, with D3's dispersion, laid the sheet on the film and set the stack's height. Then r²SCAN+rVV10 relaxed its atoms for up to about eight steps at Γ, and r²SCAN at one other k-point lined up the sheet and the film's middle by the potentials at their atoms. The insulator's edges are medians over 6 cells of the glass alone, which PET-MAD quenched and r²SCAN relaxed. They are from PBE0 with 1/ε∞ of exact exchange, in one snapshot of PET-MAD's zero-point and 300 K vibrations. The sheet is cut from the 2H crystal, as r²SCAN+rVV10 relaxes that. Its edges are the free sheet's in HSE06, each moved as spin–orbit coupling moves r²SCAN's. The code is our DFT code, but for the crystal, the spin–orbit shifts and the glass's ε∞, which are VASP's.", "check_against_measurements": {"summary": "This method failed its check, against 20 barriers for holes by photoemission on MoS₂ and WS₂ of one or more layers. A change of insulator was 1.31 eV off (root mean square), where 0.5 was allowed and predicting no change gives 1.28. The values were 1.0 eV off, and the worst, one each of TiO₂ and ZnO, 2.5 eV. Three changes of channel on silica were 0.95 eV off, against 0.57. Six conduction edges by internal photoemission were from 0.4 eV too low to 1.4 eV too high. These figures are from before hydrogen was tethered to the anions in the melt. The channel's gap, which the barrier for electrons subtracts, is unchecked, as are the density, the permittivity and the bonds.", "properties": {}}, "caveats": ["The barriers rest on the dipoles of the film's faces, which the potential and the assumed amount of hydrogen set, and the standard errors leave that out. The potential feels no long-range field, and nothing keeps a film unpolarised. So a stack's barriers are for the film's middle, between faces whose own can differ by 2 eV. An insulator that is grown on a sheet may meet it quite differently, and its screening of the sheet's gap isn't included.", "A stack has a gap if r²SCAN gives it over 0.3 eV at its one k-point. The others are averaged in, and the mean is unsound if they are the majority.", "By our own rule, a cell is partly crystallised if its cations' strongest Bragg peak is over half a perfect crystal's. Glassy ones have 0.15 to 0.4 of it, and some lie between.", "The hybrid's gaps of these glasses can miss those of real films by about 2 eV either way. Silica's is 9.9 eV against a measured 8.9 (Afanas'ev and Stesmans, 2000).", "The quick quench leaves defects in some films, such as molecules of water, or silicon with under four anions."], "against_photoemission": "This very pair wasn't compared. In the check's ZnO on multilayer MoS₂, the barrier for holes is 2.50 eV below one group's measured value. This design may miss by another amount.", "this_stack": {"electron_barrier_ev": -0.296, "hole_barrier_ev": 2.066, "r2scan_gap_at_one_k_point_ev": 1.806}, "mean_of_all_stacks": {"electron_barrier_ev": 0.514, "hole_barrier_ev": 1.256, "percent_with_a_gap": 100.0}, "partly_crystallised": false, "strongest_bragg_peak_of_the_cations": 0.217, "closest_pair_across_without_hydrogen": {"atoms": "S–O", "angstrom": 2.84}, "hydrogens_on_no_anion": 0, "oxygens_with_two_or_more_hydrogens": 1, "quench_ps": 16.2, "structure_from_learned_potential": {"lattice_angstrom": [[11.0, 0.0, 0.0], [-5.5, 9.526, 0.0], [0.0, 0.0, 26.773]], "sites_fractional": [["Mo", 0.2094, 0.6817, 0.0556], ["S", 0.8771, 0.3474, 0.9972], ["S", 0.8756, 0.3488, 0.1134], ["Mo", 0.3766, 0.0153, 0.0556], ["S", 0.0431, 0.6807, 0.9968], ["S", 0.0401, 0.6807, 0.1129], ["Mo", 0.2119, 0.1814, 0.0561], ["S", 0.8757, 0.8482, 0.9963], ["S", 0.8762, 0.847, 0.1126], ["Mo", 0.3771, 0.5151, 0.0559], ["S", 0.0464, 0.1827, 0.9986], ["S", 0.0435, 0.1795, 0.1131], ["Mo", 0.5424, 0.8484, 0.0551], ["S", 0.21, 0.5146, 0.9979], ["S", 0.21, 0.5147, 0.1137], ["Mo", 0.5431, 0.3482, 0.0556], ["S", 0.2105, 0.0155, 0.9972], ["S", 0.2092, 0.0127, 0.1136], ["Mo", 0.7089, 0.6808, 0.0547], ["S", 0.3769, 0.3488, 0.9979], ["S", 0.3779, 0.3494, 0.1143], ["Mo", 0.8764, 0.0141, 0.0548], ["S", 0.5414, 0.6811, 0.997], ["S", 0.544, 0.6827, 0.1133], ["Mo", 0.7092, 0.1818, 0.0551], ["S", 0.3755, 0.8494, 0.9978], ["S", 0.3775, 0.8497, 0.1134], ["Mo", 0.8754, 0.5141, 0.0548], ["S", 0.5422, 0.1813, 0.9974], ["S", 0.5433, 0.182, 0.1136], ["Mo", 0.0425, 0.8474, 0.0546], ["S", 0.7087, 0.5136, 0.9969], ["S", 0.7102, 0.5155, 0.1131], ["Mo", 0.0432, 0.3477, 0.056], ["S", 0.7088, 0.0146, 0.997], ["S", 0.7101, 0.0162, 0.1128], ["O", 0.0916, 0.4415, 0.3027], ["O", 0.3122, 0.2948, 0.5398], ["O", 0.1035, 0.9644, 0.3118], ["Ga", 0.1088, 0.8851, 0.3724], ["O", 0.6768, 0.3231, 0.8238], ["Ga", 0.1661, 0.4254, 0.3654], ["O", 0.4309, 0.7688, 0.4122], ["O", 0.985, 0.9715, 0.6482], ["O", 0.686, 0.8739, 0.8591], ["Zn", 0.632, 0.0478, 0.4681], ["O", 0.5916, 0.3582, 0.25], ["O", 0.4681, 0.5879, 0.2397], ["O", 0.2867, 0.9262, 0.394], ["O", 0.693, 0.7078, 0.7777], ["O", 0.5779, 0.0765, 0.3351], ["Ga", 0.9519, 0.2857, 0.27], ["Zn", 0.9976, 0.5878, 0.5104], ["O", 0.762, 0.4375, 0.355], ["Zn", 0.3698, 0.045, 0.7951], ["O", 0.7325, 0.0461, 0.7707], ["O", 0.2079, 0.9262, 0.6697], ["O", 0.3293, 0.2017, 0.8008], ["O", 0.0654, 0.4547, 0.6663], ["O", 0.3512, 0.0343, 0.2474], ["O", 0.2742, 0.2602, 0.2651], ["O", 0.3497, 0.5027, 0.6928], ["O", 0.1431, 0.3759, 0.4748], ["Ga", 0.1542, 0.1542, 0.7795], ["O", 0.5885, 0.1822, 0.4321], ["Zn", 0.6549, 0.7235, 0.2591], ["O", 0.2084, 0.7035, 0.2054], ["Zn", 0.3565, 0.8647, 0.242], ["O", 0.1533, 0.5461, 0.7719], ["O", 0.891, 0.0896, 0.2946], ["Ga", 0.101, 0.6218, 0.317], ["O", 0.4607, 0.7746, 0.7888], ["O", 0.1405, 0.2461, 0.3746], ["Zn", 0.4761, 0.6959, 0.6961], ["O", 0.9847, 0.1032, 0.4766], ["O", 0.5277, 0.1426, 0.74], ["O", 0.1699, 0.7407, 0.4928], ["O", 0.4204, 0.2138, 0.3482], ["O", 0.2589, 0.4819, 0.585], ["Ga", 0.2127, 0.075, 0.2564], ["Ga", 0.9147, 0.1698, 0.7522], ["Ga", 0.7264, 0.6065, 0.4609], ["Ga", 0.3209, 0.8556, 0.6537], ["Ga", 0.731, 0.254, 0.3531], ["O", 0.91, 0.1177, 0.9103], ["Zn", 0.5938, 0.7568, 0.3857], ["O", 0.007, 0.6957, 0.3605], ["Zn", 0.9244, 0.4907, 0.401], ["O", 0.5913, 0.4377, 0.4854], ["Zn", 0.0049, 0.0664, 0.3433], ["Ga", 0.871, 0.2738, 0.5618], ["O", 0.4659, 0.2178, 0.6425], ["O", 0.2348, 0.7373, 0.5975], ["Zn", 0.5047, 0.184, 0.2859], ["O", 0.8572, 0.3072, 0.7535], ["O", 0.918, 0.8476, 0.8588], ["Ga", 0.9292, 0.0489, 0.2244], ["O", 0.8428, 0.7811, 0.4921], ["Zn", 0.6799, 0.0025, 0.2933], ["Ga", 0.76, 0.6115, 0.7449], ["Ga", 0.6606, 0.1634, 0.7876], ["Ga", 0.8728, 0.931, 0.4506], ["O", 0.4923, 0.9725, 0.625], ["Ga", 0.5703, 0.2941, 0.7009], ["O", 0.5898, 0.8078, 0.3171], ["O", 0.5426, 0.2164, 0.5365], ["O", 0.0679, 0.9694, 0.7571], ["O", 0.7546, 0.889, 0.2136], ["Zn", 0.4566, 0.412, 0.2397], ["Ga", 0.1764, 0.4519, 0.7193], ["O", 0.2219, 0.8504, 0.7944], ["Ga", 0.731, 0.7762, 0.5466], ["Zn", 0.4928, 0.4745, 0.5392], ["Ga", 0.2856, 0.7381, 0.7707], ["O", 0.5246, 0.0417, 0.8349], ["Ga", 0.0397, 0.8854, 0.6974], ["O", 0.7873, 0.6722, 0.2809], ["O", 0.9997, 0.6244, 0.2605], ["O", 0.523, 0.4921, 0.6107], ["O", 0.5647, 0.6634, 0.5132], ["Ga", 0.0187, 0.1529, 0.64], ["O", 0.6603, 0.8346, 0.6825], ["O", 0.5623, 0.9603, 0.2308], ["O", 0.9093, 0.6309, 0.7823], ["O", 0.0044, 0.2242, 0.5766], ["Zn", 0.4302, 0.8846, 0.3551], ["Zn", 0.9776, 0.7955, 0.2604], ["Zn", 0.1688, 0.2106, 0.4447], ["O", 0.7001, 0.9225, 0.4422], ["O", 0.3266, 0.7438, 0.7012], ["Zn", 0.3938, 0.6326, 0.2968], ["O", 0.7888, 0.2379, 0.4994], ["Ga", 0.7987, 0.8215, 0.6433], ["O", 0.4695, 0.9128, 0.5096], ["O", 0.3055, 0.1491, 0.4541], ["Ga", 0.5198, 0.8763, 0.8502], ["Zn", 0.7942, 0.6309, 0.3498], ["O", 0.8424, 0.5117, 0.4647], ["Zn", 0.0325, 0.8217, 0.8103], ["Ga", 0.3558, 0.1617, 0.5197], ["O", 0.8837, 0.2876, 0.3924], ["Zn", 0.8588, 0.3237, 0.6752], ["Zn", 0.7836, 0.4689, 0.2709], ["O", 0.1278, 0.562, 0.389], ["O", 0.0439, 0.9723, 0.2202], ["O", 0.2808, 0.0079, 0.5615], ["Zn", 0.2639, 0.0906, 0.6283], ["O", 0.7538, 0.9147, 0.5888], ["O", 0.744, 0.409, 0.6694], ["Zn", 0.5053, 0.7736, 0.4795], ["Zn", 0.7159, 0.7073, 0.8498], ["O", 0.3852, 0.7732, 0.8956], ["Ga", 0.3, 0.8553, 0.5402], ["Ga", 0.6715, 0.322, 0.4829], ["Zn", 0.7096, 0.5235, 0.6277], ["Zn", 0.9427, 0.2457, 0.4533], ["Ga", 0.8808, 0.9949, 0.86], ["Ga", 0.4095, 0.1234, 0.4052], ["O", 0.5898, 0.4403, 0.7406], ["O", 0.7368, 0.1996, 0.6095], ["Zn", 0.6831, 0.9985, 0.6396], ["O", 0.2964, 0.7469, 0.3057], ["Zn", 0.6599, 0.8529, 0.7639], ["Ga", 0.5503, 0.1509, 0.5999], ["Ga", 0.1673, 0.334, 0.5383], ["Ga", 0.3455, 0.4162, 0.6331], ["O", 0.9922, 0.1302, 0.8116], ["Zn", 0.9552, 0.493, 0.7771], ["O", 0.9814, 0.471, 0.5651], ["O", 0.983, 0.9362, 0.3975], ["O", 0.3553, 0.5022, 0.3512], ["Zn", 0.5192, 0.3707, 0.8085], ["O", 0.875, 0.1441, 0.6782], ["O", 0.7934, 0.6952, 0.5932], ["O", 0.7889, 0.2829, 0.284], ["O", 0.6968, 0.6638, 0.4011], ["Ga", 0.1396, 0.5448, 0.6069], ["O", 0.8611, 0.7247, 0.6899], ["O", 0.2111, 0.2305, 0.6399], ["Zn", 0.3344, 0.3215, 0.3352], ["Zn", 0.2455, 0.7252, 0.431], ["O", 0.1118, 0.2641, 0.7343], ["O", 0.5721, 0.5131, 0.8608], ["O", 0.97, 0.2252, 0.2091], ["H", 0.113, 0.6555, 0.2246], ["H", 0.5836, 0.0444, 0.2125], ["H", 0.681, 0.9128, 0.2069], ["H", 0.2266, 0.6335, 0.1911], ["H", 0.5611, 0.4774, 0.8943], ["H", 0.6686, 0.2969, 0.8586], ["H", 0.9889, 0.2062, 0.9005], ["H", 0.387, 0.6885, 0.9028]]}, "structure_after_r2scan": {"lattice_angstrom": [[11.0, 0.0, 0.0], [-5.5, 9.526, 0.0], [0.0, 0.0, 26.773]], "sites_fractional": [["Mo", 0.2381, 0.694, 0.0555], ["S", 0.9055, 0.3591, 0.9969], ["S", 0.9053, 0.361, 0.1138], ["Mo", 0.4053, 0.027, 0.0559], ["S", 0.0721, 0.6936, 0.9965], ["S", 0.0697, 0.6939, 0.1128], ["Mo", 0.2396, 0.1936, 0.056], ["S", 0.9042, 0.8607, 0.9964], ["S", 0.9049, 0.8592, 0.113], ["Mo", 0.4056, 0.527, 0.056], ["S", 0.0738, 0.1935, 0.9978], ["S", 0.0727, 0.1925, 0.1136], ["Mo", 0.5712, 0.8601, 0.056], ["S", 0.2388, 0.5268, 0.9975], ["S", 0.2378, 0.5263, 0.1136], ["Mo", 0.5723, 0.3604, 0.0562], ["S", 0.2397, 0.0278, 0.9971], ["S", 0.2374, 0.0253, 0.1139], ["Mo", 0.7381, 0.6936, 0.0551], ["S", 0.4061, 0.3608, 0.9978], ["S", 0.406, 0.3607, 0.1149], ["Mo", 0.9051, 0.0267, 0.0553], ["S", 0.5707, 0.6936, 0.9971], ["S", 0.5724, 0.6935, 0.1141], ["Mo", 0.7386, 0.1937, 0.0555], ["S", 0.4054, 0.861, 0.9975], ["S", 0.4046, 0.8603, 0.1141], ["Mo", 0.9049, 0.5266, 0.0549], ["S", 0.5718, 0.1939, 0.9975], ["S", 0.5723, 0.1934, 0.1144], ["Mo", 0.0713, 0.8604, 0.0547], ["S", 0.7373, 0.5261, 0.9969], ["S", 0.7398, 0.528, 0.1139], ["Mo", 0.0716, 0.3593, 0.0557], ["S", 0.7367, 0.0254, 0.9975], ["S", 0.7389, 0.028, 0.1136], ["O", 0.0891, 0.4401, 0.3014], ["O", 0.302, 0.2912, 0.5384], ["O", 0.0973, 0.9618, 0.3119], ["Ga", 0.0994, 0.8788, 0.3719], ["O", 0.6644, 0.3176, 0.8256], ["Ga", 0.1601, 0.4223, 0.3643], ["O", 0.427, 0.769, 0.4111], ["O", 0.9733, 0.9696, 0.649], ["O", 0.6777, 0.8717, 0.8595], ["Zn", 0.6245, 0.0432, 0.4688], ["O", 0.5872, 0.3581, 0.2492], ["O", 0.4594, 0.5851, 0.2389], ["O", 0.2788, 0.9228, 0.3937], ["O", 0.6832, 0.7044, 0.7783], ["O", 0.5776, 0.0755, 0.3338], ["Ga", 0.948, 0.2837, 0.269], ["Zn", 0.9935, 0.5832, 0.5107], ["O", 0.7475, 0.4287, 0.3612], ["Zn", 0.3622, 0.0431, 0.7948], ["O", 0.7297, 0.048, 0.7732], ["O", 0.1971, 0.9245, 0.6691], ["O", 0.3218, 0.1992, 0.8007], ["O", 0.0559, 0.4522, 0.6672], ["O", 0.3477, 0.0308, 0.2483], ["O", 0.271, 0.2573, 0.265], ["O", 0.3449, 0.5056, 0.6942], ["O", 0.1343, 0.375, 0.4763], ["Ga", 0.147, 0.1531, 0.7795], ["O", 0.5778, 0.175, 0.4333], ["Zn", 0.6494, 0.7158, 0.2573], ["O", 0.2239, 0.6918, 0.2052], ["Zn", 0.357, 0.8643, 0.2417], ["O", 0.1456, 0.5434, 0.7733], ["O", 0.8872, 0.0883, 0.2943], ["Ga", 0.0981, 0.6204, 0.3151], ["O", 0.4559, 0.7716, 0.7818], ["O", 0.1355, 0.2439, 0.375], ["Zn", 0.4659, 0.7012, 0.7074], ["O", 0.9791, 0.1021, 0.4767], ["O", 0.5219, 0.1405, 0.74], ["O", 0.1631, 0.7375, 0.4917], ["O", 0.4142, 0.2089, 0.3479], ["O", 0.2494, 0.4793, 0.5864], ["Ga", 0.2091, 0.0717, 0.257], ["Ga", 0.9103, 0.1736, 0.7535], ["Ga", 0.7258, 0.6026, 0.4591], ["Ga", 0.3083, 0.8515, 0.6532], ["Ga", 0.7288, 0.2535, 0.3521], ["O", 0.9026, 0.1225, 0.9098], ["Zn", 0.5943, 0.7595, 0.3864], ["O", 0.9993, 0.6898, 0.3581], ["Zn", 0.9209, 0.4892, 0.4007], ["O", 0.5873, 0.4376, 0.4851], ["Zn", 0.9993, 0.0638, 0.3441], ["Ga", 0.861, 0.2685, 0.5623], ["O", 0.4562, 0.2139, 0.6433], ["O", 0.2226, 0.734, 0.5968], ["Zn", 0.5019, 0.1845, 0.2856], ["O", 0.8482, 0.3074, 0.7548], ["O", 0.9096, 0.848, 0.8593], ["Ga", 0.9265, 0.0448, 0.2244], ["O", 0.8315, 0.7757, 0.4925], ["Zn", 0.6758, 0.9952, 0.2934], ["Ga", 0.7511, 0.6084, 0.7455], ["Ga", 0.6532, 0.1622, 0.7883], ["Ga", 0.8684, 0.9288, 0.4517], ["O", 0.4803, 0.9687, 0.6252], ["Ga", 0.5615, 0.2916, 0.7013], ["O", 0.5899, 0.8018, 0.3167], ["O", 0.5343, 0.2155, 0.5373], ["O", 0.0584, 0.9686, 0.7568], ["O", 0.7537, 0.8836, 0.2133], ["Zn", 0.4495, 0.4095, 0.2379], ["Ga", 0.1702, 0.4531, 0.7196], ["O", 0.2124, 0.8495, 0.7946], ["Ga", 0.7182, 0.7698, 0.5469], ["Zn", 0.4834, 0.4697, 0.5384], ["Ga", 0.2741, 0.7362, 0.7711], ["O", 0.5141, 0.0331, 0.8332], ["Ga", 0.0295, 0.8829, 0.6972], ["O", 0.7832, 0.6643, 0.2782], ["O", 0.0007, 0.6238, 0.2575], ["O", 0.5132, 0.4852, 0.6101], ["O", 0.5495, 0.6593, 0.5152], ["Ga", 0.0102, 0.1521, 0.6414], ["O", 0.651, 0.8327, 0.6839], ["O", 0.5624, 0.9593, 0.2305], ["O", 0.9006, 0.6297, 0.7832], ["O", 0.9943, 0.2193, 0.5773], ["Zn", 0.4245, 0.8874, 0.3552], ["Zn", 0.9755, 0.7919, 0.2591], ["Zn", 0.1649, 0.2136, 0.4459], ["O", 0.6945, 0.9192, 0.443], ["O", 0.3052, 0.7363, 0.7009], ["Zn", 0.3928, 0.6329, 0.2981], ["O", 0.7802, 0.2334, 0.4996], ["Ga", 0.7868, 0.8181, 0.6438], ["O", 0.4607, 0.9091, 0.5095], ["O", 0.2981, 0.1471, 0.4541], ["Ga", 0.5111, 0.8677, 0.8461], ["Zn", 0.78, 0.6163, 0.347], ["O", 0.8386, 0.508, 0.4649], ["Zn", 0.0237, 0.8218, 0.8107], ["Ga", 0.3473, 0.1586, 0.5198], ["O", 0.8806, 0.2842, 0.3913], ["Zn", 0.8492, 0.3203, 0.6758], ["Zn", 0.7838, 0.4707, 0.2637], ["O", 0.1228, 0.5589, 0.3883], ["O", 0.0426, 0.9697, 0.2199], ["O", 0.2717, 0.005, 0.5613], ["Zn", 0.2543, 0.0905, 0.6287], ["O", 0.7415, 0.9096, 0.5891], ["O", 0.7346, 0.4056, 0.6695], ["Zn", 0.4948, 0.7685, 0.4792], ["Zn", 0.7076, 0.7053, 0.8507], ["O", 0.3625, 0.7521, 0.885], ["Ga", 0.2909, 0.8524, 0.5399], ["Ga", 0.663, 0.3178, 0.4828], ["Zn", 0.6992, 0.5199, 0.6281], ["Zn", 0.9357, 0.2441, 0.4534], ["Ga", 0.8729, 0.9957, 0.861], ["Ga", 0.4015, 0.1204, 0.4056], ["O", 0.5822, 0.4372, 0.7415], ["O", 0.7266, 0.1945, 0.61], ["Zn", 0.6699, 0.992, 0.6395], ["O", 0.2941, 0.7469, 0.3059], ["Zn", 0.6742, 0.8619, 0.7626], ["Ga", 0.5409, 0.1481, 0.6005], ["Ga", 0.1581, 0.3316, 0.5398], ["Ga", 0.3395, 0.4188, 0.6348], ["O", 0.9864, 0.1291, 0.8123], ["Zn", 0.9494, 0.4937, 0.7781], ["O", 0.9725, 0.4656, 0.5656], ["O", 0.9765, 0.9321, 0.3981], ["O", 0.3501, 0.4986, 0.3512], ["Zn", 0.5098, 0.3686, 0.8094], ["O", 0.8675, 0.1438, 0.68], ["O", 0.7826, 0.6918, 0.5937], ["O", 0.791, 0.293, 0.2835], ["O", 0.6945, 0.6615, 0.3999], ["Ga", 0.1303, 0.5425, 0.608], ["O", 0.8509, 0.722, 0.6905], ["O", 0.203, 0.2316, 0.6404], ["Zn", 0.3303, 0.3189, 0.3354], ["Zn", 0.2402, 0.7232, 0.4299], ["O", 0.1061, 0.2655, 0.7352], ["O", 0.5628, 0.5121, 0.8612], ["O", 0.9656, 0.2202, 0.2085], ["H", 0.1263, 0.6486, 0.2205], ["H", 0.5842, 0.0442, 0.2126], ["H", 0.6814, 0.9074, 0.2047], ["H", 0.2503, 0.6205, 0.2002], ["H", 0.5474, 0.4763, 0.8948], ["H", 0.6591, 0.294, 0.8605], ["H", 0.9845, 0.2091, 0.9002], ["H", 0.3628, 0.6663, 0.8916]]}, "definitions": "The barrier for holes is the channel's valence edge less the insulator's, and that for electrons is the insulator's conduction edge less the channel's. By our own rule, the glass's valence edge passes over one filled level for every 20 anions, which in oxides usually puts it 0.2 to 0.7 eV under the highest, and with nitrogen can put it further. Its conduction edge passes over up to as many empty levels that are spread over fewer than ten atoms.", "run_times": ["r²SCAN and HSE06 on the channel in our DFT code, 2 runs (3 to 12 atoms): 8 to 30 s each on 16 vCPUs (AMD EPYC, Intel Xeon).", "melt, quench and vibrations of the glass with PET-MAD, 6 runs (135 atoms): 3,164 to 4,138 s each on 4 vCPUs (AMD EPYC).", "r²SCAN relaxation of the glass in our DFT code, 6 runs (135 atoms): 243 to 547 s each on 16 vCPUs (AMD EPYC, Intel Xeon).", "levels of the glass in our DFT code, once with HSE06 and twice with dielectric-dependent PBE0, 6 runs (135 atoms): 527 to 1,126 s each on 16 vCPUs (AMD EPYC, Intel Xeon).", "melt and quench of the film with PET-MAD, 16 runs (156 atoms): 2,494 to 3,147 s each on 4 vCPUs (AMD EPYC, Intel Xeon).", "relaxation of the sheet on the film with PET-MAD and D3, 16 runs (192 atoms): 494 to 1,355 s each on 4 vCPUs (AMD EPYC, Intel Xeon).", "r²SCAN+rVV10 relaxation of the stack in our DFT code, 16 runs (192 atoms): 72 to 145 s each on 16 vCPUs (AMD EPYC, Intel Xeon)."]}